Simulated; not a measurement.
{"formula": "Li2PtH6", "space_group": "Fm-3m", "property": "point defect", "of": {"defect": "Zn on Li's site"}, "method": {"name": "r²SCAN supercell at one k-point, searched from several starting structures in PBEsol, corrected for its size, and set against HSE06's band edges", "program": "VASP 6.6.1, with our DFT code for the band edges and the permittivity, and pydefect 0.10.1 for the correction"}, "notes": ["Charges from +1 to −1 were calculated, in a supercell of 72 atoms whose images lie 9.5 Å apart. There, at one mean-value k-point, away from Γ, VASP relaxed eleven defect structures with PBEsol, and then, with r²SCAN, the best at each charge that the defect held. A relaxation stops, often at its first step in the second functional, once it is predicted to gain under 4 meV more in the first or 8 meV in the second, and that gain is counted. One that runs out of steps may have up to 50 meV left. The size correction (after Kumagai and Oba) uses a static permittivity of 12.3.", "This method can miss carriers that trap themselves on low-spin Co in its oxides, so it may miss one on Pt here, and a shallow level may in truth be deep.", "Only the nearest neighbours are listed, so longer bonds may be left out. In such a compound of Pt, HSE06's gap may be too wide as well as too narrow, and the levels' depths err with it. The edges' error also passes into the formation energies of charged states, and of those with a shallow or localised carrier.", "The remaining notes are on the crystal's structure and ground state.", "The gap in r²SCAN is typically 20 to 30% too narrow, by our tests."], "caution": "Some of these results are doubtful; see the notes after them.", "structure": {"cell": {"a": 6.692}, "sites": [["Li", "8c", 0.25, 0.25, 0.25], ["Pt", "4a", 0, 0, 0], ["H", "24e", 0.2436, 0, 0]], "relaxed_in": "r²SCAN", "starting_structure": "a calculated one from the Materials Project"}, "values": {"host_band_gap_eV": 3.9, "stable_charges": [1, 0], "transition_levels": [{"charges": "+1/0", "above_valence_band_eV": 3.86, "below_conduction_band_eV": 0.03, "kind": "shallow donor"}], "formation_energy_with_fermi_level_at_valence_band_top_eV": {"+1": -0.93, "0": 2.93, "-1": 7.05}, "formation_energy_with_fermi_level_in_mid_gap_eV": 1.02, "growth_for_these_energies": {"chemical_potentials_from_elements_at_0_K_eV": {"Zn": -0.29, "Li": -0.82}, "in_equilibrium_with": ["solid Li₂PtH₄ from our own calculations", "solid Pt₇Zn₁₂ from the Materials Project", "solid LiPtZn₂ from the Materials Project"]}}, "ground_state": {"method": "r²SCAN", "program": "our DFT code", "energy_above_hull_meV_per_atom": 0, "magnetic_order": "none"}, "notes_on_the_results": {"notes": ["Aligned by the mean electrostatic potential, HSE06's valence-band top lies 0.37 eV below r²SCAN's, and its conduction-band bottom 0.23 eV above r²SCAN's, whose gap is 3.30 eV with the supercell's settings. These values leave out spin–orbit coupling, which narrows the ground state's gap by 0.06 eV. Unless it is said below, a deep level stays put while those edges move, so its depth changes by that edge's shift.", "The level (+1/0) is shallow: no deeper state of its electron was found by a search that began in PBEsol, and a hydrogen-like model with a calculated band mass of 0.38 free-electron masses binds it by roughly 0.034 eV. No negative state was found to be stable in the gap (though the crossing (+1/−1) lies only 0.09 eV inside the conduction band).", "At a charge of +1, it has 12 H at 2.30 to 2.42 Å and 3 Pt at 2.80 Å, where Li had 12 H at 2.37 Å and 3 Pt at 2.90 Å.", "At a charge of −1 it or the atoms near it can rearrange, but the best such structure that was found misses being stable by 0.22 eV where it comes nearest: it has 7 H at 1.85 to 2.56 Å, where Li had 12 H at 2.37 Å (of which 5 H are now 2.59 to 2.78 Å away).", "By these energies the crystal can't form from H₂ at 1000 K and 1 bar (−0.71 eV for H), so the growth that needs the least of that gas is taken, whether or not it is the best.", "With the Fermi level less than 0.93 eV above the valence-band top its energy is below zero, so it would form until it had pushed the Fermi level back."], "on_the_method": {"known_error": "Twenty donors' levels were 0.15 eV from measured ones on average, but the seven deeper than 0.1 eV were 0.4 off and the worst 1.4; formation energies were 0.5 eV off for Schottky and Frenkel pairs, nearly all in halides, and a like calculation of neutral oxygen vacancies was 0.8 eV off."}}, "run_times": {"this_property": ["Our DFT code, HSE06 single point with band energies (9 atoms, 4×4×4 k-mesh, bands at 2 k-points): 4 s on 16 vCPUs (Intel Xeon).", "Our DFT code, r²SCAN single point with band energies (9 atoms, 6×6×6 k-mesh, bands at 4 k-points): 3 s on 4 vCPUs (AMD EPYC).", "Our DFT code, r²SCAN DFPT Γ-point phonons, permittivity and Born charges with their ground state (9 atoms, 5×5×5 k-mesh, 6×6×6 k-mesh for the field's response in a reduced basis, 10×10×10 k-mesh for the sum of the electric susceptibility): 71 s on 4 vCPUs (Intel Xeon).", "pydefect, finite-size charge corrections, 10 runs: 2 to 3 s each on 4 vCPUs (AMD EPYC), summing to 21 s.", "Its runs, timed or not, include those on the perfect crystal, and any on an element, but not those behind its hull of competing phases."]}}